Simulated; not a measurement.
{"formula": "TiVN2", "space_group": "P4/mmm", "property": "dilute substitutional solute", "of": {"solute": "O", "on_the_site_of": "N"}, "method": {"name": "r²SCAN supercell, relaxed in a fixed cell and corrected for its strain", "program": "dft", "known_error": "In pure non-magnetic metals, plain r²SCAN missed 22 measured heats of solution by 0.13 eV on average and up to 0.5, 32 changes of volume by 0.6 Å³ and up to 3.8, with transition metals' the worst, and 18 bindings with a vacancy by 0.07 eV and up to 0.2, and all three heats at saturation were 0.3 to 0.7 eV too high; no compound was checked; no magnet was checked in this functional."}, "notes": ["One atom of O took the place of one of N in an antiferromagnetic supercell of 96 atoms that repeats every 10.3 Å, and the atoms were relaxed in the fixed cell. Each of two unlike sites was calculated.", "No site between the atoms was calculated. Each relaxation kept its starting symmetry, so a lower form with less would have been missed. Zero-point motion and the entropy of vibrations are left out.", "An element's sites are numbered in the order in which the structure lists them.", "The remaining notes are on the crystal's structure and ground state.", "r²SCAN can give a metal moments that are too large, or that the real one lacks, and can choose the wrong order."], "caution": "The crystal's structure or ground state is in some doubt; see the notes after the results.", "values": {"replaces": "N", "site": ["N", "1b", 0, 0, 0.5], "heat_of_solution_from_its_element_eV": -4.11, "chemical_potential_of_the_replaced_atom_for_that_heat_from_its_element_eV": -2.14, "heat_of_solution_at_saturation_eV": 0.09, "change_of_volume_Å3_per_solute_atom": 1.6}, "structure": {"cell": {"a": 2.975, "c": 4.195}, "sites": [["Ti", "1a", 0, 0, 0], ["V", "1d", 0.5, 0.5, 0.5], ["N", "1b", 0, 0, 0.5], ["N", "1c", 0.5, 0.5, 0]], "relaxed_in": "r²SCAN", "starting_structure": "an ordered model of a disordered alloy, made by putting other elements into a structure from the Materials Project or the Crystallography Open Database and relaxing it with the learned potential PET-OMat"}, "ground_state": {"method": "r²SCAN", "program": "dft", "energy_above_hull_meV_per_atom": 25, "magnetic_order": "antiferromagnetic"}, "notes_on_the_results": {"notes": ["Its heat of solution on N1 is −4.11 eV, counted from O₂ molecules, so dissolving it gives off heat. That is for the growth of the host that favours the solute most, with a chemical potential, counted from the element at 0 K, of −2.14 eV for N, in equilibrium with solid TiN from the Materials Project and solid V₂N from the Materials Project. It would be −3.87 eV on N2. At saturation the heat on N1 is 0.09 eV, with chemical potentials, counted from the elements at 0 K, of −4.20 eV for O and −2.14 eV for N, in equilibrium with solid TiN from the Materials Project, solid V₂N from the Materials Project and solid TiVO₃ from the Materials Project. The higher that is, the less dissolves there. The other elements' sites weren't calculated, and may be cheaper. The host lies 25 meV per atom above its competing phases, which set the chemical potentials. Its own atoms' are on average that much higher, and one element's may be several times that, which would shift the heats.", "Relaxing moves the nearest atoms: 2 Ti by 0.11 Å outwards on average; 4 V by 0.08 Å outwards on average. By the cell's stress and the host's bulk modulus, each atom of O would swell the crystal by 1.6 Å³, or 17% of a mean atom's volume. The O has next to no moment.", "The remaining notes are on the crystal's structure and ground state.", "In its magnetic order, a distortion strains the crystal by up to 0.3%, which is averaged out in the structure that is given."]}, "run_times": {"this_property": ["Choice of a supercell: 3 s on 16 vCPUs (AMD EPYC).", "r²SCAN single point, 5 runs (spin-polarised): from 13 s (8 atoms, 2,304 k-points) to 8.5 min (96 atoms, 192 k-points) on 16 vCPUs (AMD EPYC), summing to 17 min.", "r²SCAN relaxation in a fixed cell, 4 runs (96 atoms, 3×3×3 k-mesh, spin-polarised): from 2.3 min (4 steps) to 4.3 min (7 steps) on 16 vCPUs (AMD EPYC), summing to 14 min.", "Together these used 8.5 vCPU-hours.", "Its runs, timed or not, include those on the perfect crystal, but not any shared ones behind its elements' energies and its competing phases."]}}